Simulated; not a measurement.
{"formula": "CdO", "space_group": "P6_3mc", "property": "second-order optical susceptibility", "method": {"name": "r²SCAN perturbation theory to third order, for the electrons at low frequency with the ions held", "program": "The DFT code, with our own scripts for the figures over directions", "known_error": "The error of these figures isn't known, since our tests against measurement counted no such run."}, "notes": ["The response has local fields but no excitons, and keeps r²SCAN's own gap, which is about 0.1 eV on its k-mesh, though a mesh can miss the band edges.", "The remaining notes are on the crystal's structure and ground state.", "The gap of an oxide of Zn, Cd, In or tetravalent Sn in r²SCAN is often half the real one."], "caution": "Some of these results are doubtful; see the notes after them.", "structure": {"cell": {"a": 3.608, "c": 11.568}, "sites": [["Cd", "2a", 0, 0, 0], ["Cd", "2b", "1/3", "2/3", 0.2503], ["O", "2a", 0, 0, 0.1909], ["O", "2b", "1/3", "2/3", 0.4404]], "relaxed_in": "r²SCAN", "starting_structure": "a calculated one from the Alexandria database"}, "values": {"powder_d_pm_per_V": null, "largest_d_with_pump_and_harmonic_polarised_alike_pm_per_V": null}, "ground_state": {"method": "r²SCAN", "program": "dft", "energy_above_hull_meV_per_atom": 87, "magnetic_order": "none"}, "notes_on_the_results": {"notes": ["This run failed a check, so its figures are only in these notes, as calculated, and aren't given as values. In r²SCAN the gap is only 0.10 eV, under our limit of 0.3 eV, below which a response of third order may be far off. In r²SCAN the least direct gap is only 0.10 eV, under our limit of 0.7 eV, below which a response of third order depends strongly on the gap, and may not be converged.", "d = χ⁽²⁾/2 in pm/V, with x along a and z along c: d₃₁ = +1275, d₃₃ = +326, and symmetry gives the rest.", "Kurtz and Perry's root mean square over orientations, as for a powder, is 1299 pm/V. With the pump and its harmonic polarised alike, d reaches 1540 pm/V, at θ = 53° from z, at any φ.", "The electrons' refractive index at low frequency is 3.126 for light polarised across c and 2.912 along it. Miller's ratio, the powder's d over the cube of the mean susceptibility of 8.34, is 2.239 pm/V. The run bounds its own numerical error at 0.84 pm/V in an entry of d.", "The remaining notes are on the crystal's structure and ground state.", "The crystal lies 87 meV per atom above another structure of this formula, a measured one (COD 9006671) in space group Fm-3m."]}, "run_times": {"this_property": ["r²SCAN DFPT Raman tensors and χ⁽²⁾ with their ground state (8 atoms, 98 k-points, 2,400-point k-mesh for the density and further k-points of its own for the field's response): 18 min on 16 vCPUs (Intel Xeon)."]}}